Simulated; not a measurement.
{"material": "amorphous Sn₁₃Sb₈Te₇₉", "nominal_atomic_percent": {"Sb": 8.0, "Sn": 13.0, "Te": 79.0}, "how_its_cells_were_made": "A learned potential (a NEP) cooled 6 melts of about 100 atoms (starting temperature 1200 K) at 0.7 to 2.1 K/ps, under 0.3 GPa, and another, PET-MAD, annealed them. VASP, in r²SCAN+rVV10 without spin, then relaxed each glass's atoms and volume at 0 K. The melts were cooled under a load, which was chosen to bring six trial glasses near their measured densities. So fast a quench leaves more disorder than a real glass has, and the composition may really crystallise or unmix.", "cell": "Number 1 of 6. One cell's values scatter about the glass's.", "atoms_in_the_cell": {"Sb": 8, "Sn": 13, "Te": 79}, "structure": {"method": "A learned potential's quench, last relaxed in r²SCAN+rVV10 by our DFT code.", "cubic_cell_side_angstrom": 15.284, "positions_angstrom": {"Sb": [[9.9, 6.19, 10.16], [1.09, 1.93, 4.2], [11.55, 3.53, 1.33], [6.07, 2.02, 6.34], [2.09, 15.06, 0.55], [11.67, 2.01, 12.93], [8.83, 5.15, 5.0], [1.47, 10.65, 6.31]], "Sn": [[14.04, 8.44, 0.35], [4.42, 8.73, 0.97], [9.88, 7.62, 1.74], [14.68, 3.75, 8.59], [7.2, 13.84, 3.55], [13.2, 13.68, 14.53], [14.73, 0.7, 9.96], [6.67, 7.38, 13.04], [12.55, 12.19, 5.65], [1.89, 8.04, 12.86], [3.54, 11.76, 1.96], [5.69, 0.64, 13.33], [13.62, 8.38, 4.39]], "Te": [[4.84, 14.83, 5.12], [0.21, 6.34, 5.24], [15.0, 1.04, 1.46], [8.37, 3.03, 11.62], [2.6, 8.12, 5.82], [1.15, 6.72, 15.22], [7.52, 4.52, 7.6], [8.48, 11.18, 6.62], [12.04, 14.33, 3.66], [11.17, 10.09, 3.9], [8.54, 0.55, 6.37], [14.98, 13.52, 6.91], [13.92, 13.12, 9.54], [7.16, 9.96, 1.18], [7.34, 8.04, 10.18], [11.77, 8.33, 10.09], [8.33, 10.04, 13.92], [2.24, 14.96, 11.64], [6.31, 1.11, 10.43], [2.7, 1.58, 13.63], [4.29, 9.45, 13.4], [14.2, 0.75, 12.85], [8.57, 14.47, 14.04], [1.65, 10.88, 9.14], [3.51, 2.93, 10.22], [11.98, 10.96, 0.86], [0.98, 4.05, 11.07], [6.28, 3.15, 3.75], [12.2, 3.3, 6.36], [12.15, 4.13, 10.37], [1.81, 3.43, 6.68], [0.25, 3.74, 0.48], [2.79, 1.09, 8.0], [10.63, 8.24, 14.1], [14.68, 12.2, 2.7], [0.37, 9.57, 2.66], [13.97, 6.91, 11.01], [2.84, 12.54, 12.88], [7.92, 7.83, 4.71], [9.56, 5.87, 13.0], [12.92, 4.37, 14.28], [14.88, 9.68, 12.39], [6.53, 12.59, 12.98], [9.05, 4.84, 1.25], [10.22, 12.79, 2.17], [4.01, 4.92, 5.27], [5.28, 6.13, 7.45], [13.99, 0.65, 5.66], [7.99, 1.31, 2.45], [13.89, 9.84, 6.92], [11.23, 6.01, 6.36], [10.3, 9.04, 6.43], [5.49, 13.81, 1.13], [13.85, 3.29, 3.99], [1.75, 13.47, 3.6], [4.08, 1.26, 1.91], [2.59, 3.76, 2.37], [10.18, 14.71, 11.67], [11.96, 0.13, 9.09], [4.45, 14.22, 9.51], [6.54, 3.5, 13.73], [10.46, 12.84, 7.61], [5.56, 11.05, 3.96], [11.79, 12.52, 12.19], [5.6, 6.0, 0.92], [4.54, 10.33, 6.44], [0.49, 11.77, 14.18], [14.67, 6.57, 7.99], [6.19, 13.68, 7.28], [4.7, 5.08, 12.22], [10.94, 0.83, 0.19], [7.28, 12.21, 10.35], [5.45, 6.99, 3.51], [10.32, 2.56, 8.87], [2.53, 6.88, 10.37], [3.84, 9.33, 9.68], [10.02, 2.06, 4.43], [9.12, 10.16, 10.63], [12.71, 6.56, 2.22]]}}, "density": {"method": "The volume that VASP's r²SCAN+rVV10 gave after the learned potential's quench.", "known_error": "It was about 4% under the measured density in 32 chalcogenide glasses and films.", "g_per_cm3": 5.86}, "thermal_conductivity": {"method": "Calculated by the harmonic theory of Allen and Feldman, in r²SCAN+rVV10 without spin, by our plane-wave PAW DFT code. That relaxed the cell's atoms again at its volume, to 0.003 eV/Å, and found its force constants by perturbation theory, at 300 eV and Γ. They were interpolated to 4×4×4 wavevectors. The long-ranged forces of the Born charges are left out in this cell, where the filled and empty levels at that k-point, which may be a defect's, lie within 0.5 eV, and the levels there are smeared by 0.05 eV. A mode's diffusivity sums its couplings to the others by the heat flux, and we gave that sum's delta function a Gaussian's standard deviation of 0.26 meV, which is four spacings of the lower half of the modes. The modes have Bose–Einstein statistics, and the structure is frozen at every temperature. Anharmonicity, the long free paths of sound waves, any electrons' heat and a film's interfaces are left out.", "known_error": "It usually reads low, and it failed its check on changes. For about 35 chalcogenide glasses and films at room temperature, it gave a median of about 0.75 of the measured value, and 0.6 to 1.15 for eight in ten. Most bulk selenides read about 0.7, as did Ge₂Sb₂Te₅, the best-measured film, while one laboratory's films and two Te-rich glasses mostly read high. It followed the changes among bulk Ge–Ga–Se glasses, but among like tellurides it did worse than assuming none. Other temperatures are unchecked, and many such glasses soften or crystallise below 600 K.", "at_300_k_w_per_m_k": 0.145, "along_x_y_and_z_at_300_k_w_per_m_k": [0.147, 0.158, 0.129], "by_temperature_w_per_m_k": {"100 K": 0.137, "150 K": 0.142, "200 K": 0.143, "250 K": 0.144, "300 K": 0.145, "400 K": 0.145, "500 K": 0.145, "600 K": 0.146}}, "notes_on_the_results": {"remarks": ["2 of the 6 melts showed Bragg peaks at first, and ended amorphous only when cooled again, faster."]}, "run_times": ["r²SCAN+rVV10 relaxation, perturbation theory and Allen–Feldman sums in our DFT code (100 atoms): 3,027 s on 16 vCPUs (AMD EPYC)."]}